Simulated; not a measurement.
{"formula": "TiSnS4", "space_group": "C2/m", "property": "orbital make-up of the electronic states", "method": {"name": "r²SCAN+rVV10, with Löwdin's projections of the states", "program": "our DFT code", "known_error": "In our tests on 61 crystals, our DFT code and VASP agreed within 0.05 eV on a centre and 1 point on a share nine times in ten, but another choice of orbitals often changes a share by 10 to 60% of itself, and typically moves a centre by 0.1 eV, or by 0.3 for an early metal's d and 0.7 for a metal's p."}, "notes": ["Our DFT code projects the states on free atoms' orbitals, made orthogonal by Löwdin's method, and our own script averages over energy, so counts and shares are approximate.", "A shell's centre is the mean energy of the middle 80% of its filled states, over all its element's atoms, and its marks are the means around their 10% and 90% points. Its count includes its share of the bonds, so a formally empty shell has one too.", "Energies are from the Fermi level, and states are counted down to −17 eV. A shell may have gaps between its marks, so its centre is a mean and needn't be a level. Weight in a distant band can pull a mark far out, and the centre too.", "Densities of states are of both spins, and are converged to about 5%, except beside narrow peaks and in dips. Those at the Fermi level are averaged over about 0.1 eV, so beside a steep edge they take in its tail.", "The rest of the states lies in shells that aren't named, such as most elements' outer s, or in no orbital, as between the atoms. Most metals' empty p shells aren't projected on, so their neighbours' counts and shares take in part of that weight.", "These states are calculated without spin–orbit coupling, which would split Sn 5p."], "caution": "The crystal's structure or ground state is in some doubt; see the notes after the results.", "structure": {"cell": {"a": 13.171, "b": 3.535, "c": 6.238, "beta": 117.33}, "sites": [["Ti", "2a", 0, 0, 0], ["Sn", "2d", 0, 0.5, 0.5], ["S", "4i", 0.1229, 0, 0.4443], ["S", "4i", 0.3801, 0, 0.0343]], "relaxed_in": "r²SCAN+rVV10", "starting_structure": "a calculated one from the Alexandria database"}, "values": {"filled_shells": {"Ti 3d": {"electrons_per_atom": 2.5, "centre_eV": -2.87, "lower_mark_eV": null, "upper_mark_eV": -1.3}, "Sn 5s": {"electrons_per_atom": 1.1, "centre_eV": -8.37, "lower_mark_eV": -14.1, "upper_mark_eV": -5.6}, "Sn 5p": {"electrons_per_atom": 2.0, "centre_eV": null, "lower_mark_eV": null, "upper_mark_eV": -2.5}, "S 3p": {"electrons_per_atom": 4.6, "centre_eV": -2.52, "lower_mark_eV": -5.0, "upper_mark_eV": -0.8}}, "states_at_the_fermi_level_per_eV_per_atom": 0.044, "mean_states_per_eV_per_atom_in_ranges_from_the_fermi_level": {"−1.5 to 0 eV": 0.63, "−0.3 to 0 eV": 0.092, "0 to 0.3 eV": 0.058, "0 to 1.5 eV": 0.4}, "shares_at_the_fermi_level_percent": {"S 3p": 72, "Ti 3d": 16, "Sn 5s": 9, "the rest": 3}, "states_at_the_fermi_level_per_eV_per_atom_of_its_element": {"Ti 3d": 0.042, "Sn 5s": 0.025, "Sn 5p": 0.001, "S 3p": 0.047}}, "ground_state": {"method": "r²SCAN+rVV10", "program": "our DFT code", "energy_above_hull_meV_per_atom": 74, "magnetic_order": "none"}, "notes_on_the_results": {"notes": ["Part of Sn 5p lies far down, among the s bands, which pull its lower mark down to −13.1 eV, and can pull its centre too, which comes out at −6.65 eV, so neither is given as a value.", "Part of Ti 3d lies far down, among the s bands, which pull its lower mark down to −7.9 eV, so that isn't given as a value.", "Within 1.5 eV of the Fermi level the density of states, per eV and atom and averaged over about 0.1 eV, is highest (1.10) at the upper end of that range. Within 1.5 eV of the Fermi level it is lowest (0.038) at +0.05 eV.", "The remaining notes are on the crystal's structure and ground state.", "The ground state's bands, in r²SCAN+rVV10, touch or overlap only slightly, and that functional can close a real gap."]}, "run_times": {"this_property": ["Our DFT code, r²SCAN+rVV10 single point with density of states (6 atoms, 847 k-points, 4,332-point k-mesh for the density of states): 38 s on 16 vCPUs (AMD EPYC)."]}}